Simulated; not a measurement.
{"formula": "Ga4HCl6", "space_group": "Pmn2_1", "property": "band gap under pressure", "method": {"name": "r²SCAN+rVV10, from cells of slightly less and more volume with the shape and atoms relaxed, at 0 K", "program": "dft", "known_error": "In our tests of r²SCAN on nine mostly stiff crystals without moments, the gap's dE/d ln V was on average 1.0 eV from the measured one and its dE/dP 7 meV per GPa, though a soft crystal's error per GPa can be many times that."}, "notes": ["The remaining notes are on the crystal's structure and ground state.", "The gap of a halide in r²SCAN+rVV10 is typically 25 to 35% too narrow, by our tests."], "structure": {"cell": {"a": 14.084, "b": 9.263, "c": 7.969}, "sites": [["Ga", "2a", 0, 0.015, 0], ["Ga", "2a", 0, 0.074, 0.2929], ["Ga", "2a", 0, 0.4299, 0.032], ["Ga", "2a", 0, 0.75, 0.6188], ["Ga", "4b", 0.227, 0.1749, 0.6888], ["Ga", "4b", 0.2264, 0.4044, 0.3006], ["H", "4b", 0.2197, 0.3338, 0.4755], ["Cl", "2a", 0, 0.1813, 0.7973], ["Cl", "2a", 0, 0.2983, 0.3872], ["Cl", "4b", 0.1247, 0.9709, 0.4261], ["Cl", "4b", 0.124, 0.8778, 0.9172], ["Cl", "4b", 0.1288, 0.5118, 0.7375], ["Cl", "4b", 0.1361, 0.601, 0.2663], ["Cl", "4b", 0.1914, 0.2587, 0.0888]], "relaxed_in": "r²SCAN+rVV10", "starting_structure": "a calculated one from the Materials Project"}, "values": {"gap_slope_with_pressure_meV_per_GPa": -138, "gap_slope_with_log_volume_eV": 2.29, "least_direct_gap_slope_with_log_volume_eV": 2.18, "hydrostatic_bulk_modulus_GPa": 16.6}, "ground_state": {"method": "r²SCAN+rVV10", "program": "dft", "energy_above_hull_meV_per_atom": 35, "band_gap_eV": 3.59, "magnetic_order": "none"}, "notes_on_the_results": {"notes": ["With 2% less and more volume (steps of 0.02 in ln V), and the shape and atoms relaxed, the pressure changes by +0.36 and −0.31 GPa, which is a bulk modulus of 16.6 GPa. Each 1% of volume changes a by 0.25%, b by 0.42% and c by 0.33%.", "The r²SCAN+rVV10 gap changes by −46 meV when squeezed and by +45 meV when stretched, so dE/d ln V is 2.29 eV and dE/dP is −137.9 meV per GPa.", "The least direct gap changes by −44 meV when squeezed and by +43 meV when stretched, so its dE/d ln V is 2.18 eV and its dE/dP is −131.1 meV per GPa."]}, "run_times": {"this_property": ["r²SCAN+rVV10 relaxation in a fixed cell, 8 runs (44 atoms, 36 k-points): from 39 s (1 step) to 3.5 min (7 steps) on 16 vCPUs, summing to 15 min.", "r²SCAN+rVV10 single point with band energies, 3 runs (44 atoms, 12 k-points, bands at 22 k-points): 38 to 61 s each on 16 vCPUs (Intel Xeon), summing to 2.3 min.", "Together these used 4.6 vCPU-hours."]}}